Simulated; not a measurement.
{"formula": "Sc2AgAl2", "space_group": "C2/m", "property": "orbital make-up of the electronic states", "method": {"name": "r²SCAN, with Löwdin's projections of the states", "program": "our DFT code", "known_error": "In our tests on 61 crystals, our DFT code and VASP agreed within 0.05 eV on a centre and 1 point on a share nine times in ten, but another choice of orbitals often changes a share by 10 to 60% of itself, and typically moves a centre by 0.1 eV, or by 0.3 for an early metal's d and 0.7 for a metal's p."}, "notes": ["Our DFT code projects the states on free atoms' orbitals, made orthogonal by Löwdin's method, and our own script averages over energy, so counts and shares are approximate.", "A shell's centre is the mean energy of the middle 80% of its filled states, over all its element's atoms, and its marks are the means around their 10% and 90% points. Its count includes its share of the bonds, so a formally empty shell has one too.", "Energies are from the Fermi level, and states are counted down to −12 eV, or −17 for Sc 3d and Al 3p. A shell may have gaps between its marks, so its centre is a mean and needn't be a level. Weight in a distant band can pull a mark far out, and the centre too.", "Densities of states are of both spins, and are converged to about 5%, except beside narrow peaks and in dips. Those at the Fermi level are averaged over about 0.1 eV, so beside a steep edge they take in its tail.", "The rest of the states lies in shells that aren't named, such as most elements' outer s, or in no orbital, as between the atoms. Most metals' empty p shells aren't projected on, so their neighbours' counts and shares take in part of that weight.", "The d shell of Sc is wide enough to take in part of the neighbours' states, so its weight in the filled states and at the Fermi level can be too high."], "values": {"filled_shells": {"Sc 3d": {"electrons_per_atom": 1.8, "centre_eV": -1.44, "lower_mark_eV": -4.8, "upper_mark_eV": -0.2}, "Ag 4d": {"electrons_per_atom": 9.7, "centre_eV": -5.59, "lower_mark_eV": -6.2, "upper_mark_eV": -4.6}, "Al 3p": {"electrons_per_atom": 2.7, "centre_eV": -2.4, "lower_mark_eV": -5.9, "upper_mark_eV": -0.6}}, "states_at_the_fermi_level_per_eV_per_atom": 0.61, "mean_states_per_eV_per_atom_in_ranges_from_the_fermi_level": {"−1.5 to 0 eV": 0.66, "−0.3 to 0 eV": 0.53, "0 to 0.3 eV": 0.78, "0 to 1.5 eV": 0.65}, "shares_at_the_fermi_level_percent": {"Sc 3d": 68, "Al 3p": 17, "Ag 4d": 2, "the rest": 12}, "states_at_the_fermi_level_per_eV_per_atom_of_its_element": {"Sc 3d": 1.04, "Ag 4d": 0.071, "Al 3p": 0.26}}, "structure": {"cell": {"a": 10.204, "b": 4.467, "c": 9.358, "beta": 112.48}, "sites": [["Sc", "4i", 0.0272, 0, 0.3413], ["Sc", "4i", 0.1658, 0, 0.0838], ["Ag", "4i", 0.2704, 0, 0.6589], ["Al", "4i", 0.3665, 0, 0.4096], ["Al", "4i", 0.4716, 0, 0.1301]], "relaxed_in": "r²SCAN", "starting_structure": "a calculated one from the Alexandria database"}, "ground_state": {"method": "r²SCAN", "program": "our DFT code", "energy_above_hull_meV_per_atom": 60, "magnetic_order": "none"}, "notes_on_the_results": {"notes": ["Within 1.5 eV of the Fermi level the density of states, per eV and atom and averaged over about 0.1 eV, is highest (0.86) at −0.90 eV. Within 1.5 eV of the Fermi level it is lowest (0.45) at +1.20 eV."]}, "run_times": {"this_property": ["Our DFT code, r²SCAN single point with density of states (10 atoms, 9×9×9 k-mesh, 17×17×17 k-mesh for the density of states): 54 s on 16 vCPUs (AMD EPYC)."]}}